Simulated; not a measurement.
{"formula": "Y3As2", "space_group": "P-3m1", "property": "Bader charges", "method": {"name": "r²SCAN+rVV10, with Bader's analysis of the density", "program": "our DFT code", "known_error": "In our tests on over 100 crystals, our DFT code's and VASP's mean charges of an element differed by 0.01 e in the median, and by about 0.3 e at most, in perchlorates, where our DFT code's match a calculation with all the electrons."}, "notes": ["Sites are numbered by element in the order of the structure's list, and are given only where an element's atoms differ by 0.05 e or more.", "A Bader charge is not an oxidation state: in a salt it's usually smaller, and in an alloy it also counts how the atoms share the space.", "Our own script averages the atoms' charges, and gives any maximum of the density on a bond between two like atoms of a non-metal or metalloid to those atoms.", "Electrons between the atoms, as in an electride, count as an atom's unless the density has a maximum there."], "caution": "The crystal's structure or ground state is in some doubt; see the notes after the results.", "structure": {"cell": {"a": 4.058, "c": 9.573}, "sites": [["Y", "1a", 0, 0, 0], ["Y", "2d", "1/3", "2/3", 0.3395], ["As", "2d", "1/3", "2/3", 0.8232]], "relaxed_in": "r²SCAN+rVV10", "starting_structure": "a calculated one from the Alexandria database"}, "values": {"mean_charges_e": {"Y": 1.33, "As": -2.0}, "charges_of_unlike_sites_e": {"Y1": 1.75, "Y2": 1.12}, "mean_basin_volumes_Å3": {"Y": 22.8, "As": 34.0}}, "ground_state": {"method": "r²SCAN+rVV10", "program": "our DFT code", "energy_above_hull_meV_per_atom": 72, "magnetic_order": "none"}, "notes_on_the_results": {"notes": ["The remaining notes are on the crystal's structure and ground state.", "Another structure of this formula, one built by analogy in space group Pnma, lies 20 meV per atom below the crystal."]}, "run_times": {"this_property": ["Our DFT code, r²SCAN+rVV10 single point with Bader charges (5 atoms, 882 k-points): 19 s on 4 vCPUs (Intel Xeon)."]}}